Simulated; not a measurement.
{"formula": "Pb2ZrTiO6", "space_group": "I4mm", "property": "surface energy and band edges", "of": {"face": "(1 0 0)", "termination": "2 O, with Pb2ZrTiO2 at 1.46 Å beneath it as cut"}, "method": {"name": "r²SCAN on a slab, with HSE06 for the band edges that are marked so", "program": "dft", "known_error": "In our tests on ten faces, ionisation energies were on average 0.4 eV off in HSE06 and 0.8 in r²SCAN, and up to 1.1 and 1.7 too low (MgO), and seven faces' affinities 0.3 and 0.4 eV off on average, and up to 0.9 and 1.2; the surface energy is untested."}, "notes": ["The cut isn't flat, but goes round some atoms.", "The cut breaks 16.7 Pb–O (2.53 to 2.89 Å) and 8.4 Ti–O (1.98 Å) bonds per nm², for the two new faces together.", "The slab is bare and stoichiometric. A learned potential (PET-OMat) chose its cut and starting positions, from which r²SCAN relaxed it, with its middle held. A reconstruction may have been missed.", "The remaining notes are on the crystal's structure and ground state.", "The gap in r²SCAN is typically 20 to 30% too narrow, by our tests."], "caution": "Some of these results are doubtful; see the notes after them.", "values": {"surface_energy_J_per_m2": 0.89, "ionisation_energy_eV": 4.9, "electron_affinity_eV": 2.29, "ionisation_energy_hse06_eV": 5.27, "electron_affinity_hse06_eV": 1.86, "gap_at_face_eV": 2.61, "tensile_surface_stress_averaged_over_directions_N_per_m": 0.7, "outer_atoms_move_out_from_slab_middle_A": {"O": {"least": -0.34, "greatest": 0.02}}}, "structure": {"cell": {"a": 5.679, "c": 8.428}, "sites": [["Pb", "4b", 0, 0.5, 0], ["Zr", "2a", 0, 0, 0.2235], ["Ti", "2a", 0, 0, 0.7208], ["O", "2a", 0, 0, 0.4527], ["O", "2a", 0, 0, 0.9351], ["O", "8c", 0.2427, 0.2427, 0.6829]], "relaxed_in": "r²SCAN", "starting_structure": "an ordered model of a disordered alloy, made by putting other elements into a structure from the Materials Project or the Crystallography Open Database and relaxing it with the learned potential PET-OMat", "slab": {"atoms": 60, "thickness_A": 17.0, "surface_cell": {"a": 5.68, "b": 8.43, "gamma": 90.0}}}, "ground_state": {"method": "r²SCAN", "program": "dft", "energy_above_hull_meV_per_atom": 31, "magnetic_order": "none"}, "notes_on_the_results": {"notes": ["Relaxing forms new Pb–O bonds of 2.15 Å in place of severed ones.", "It moves Pb atoms by up to 2.4 Å, so the values are of a face that has rearranged, and may no longer end as it was cut.", "The surface energy isn't converged with thickness: a thinner slab gives 0.99 J/m².", "The surface stress isn't converged with thickness: a thinner slab gives 1.0 N/m.", "The values leave out spin–orbit coupling, which takes the crystal's gap from 2.61 to 2.55 eV, and can move both band edges.", "The remaining notes are on the crystal's structure and ground state.", "Another structure of this formula, one from the Materials Project in space group P4mm, lies 10 meV per atom below the crystal."]}, "run_times": {"this_property": ["The learned potential PET-OMat, first guess at the structure, which DFT may not use (10 atoms): 10 s on 4 vCPUs (Intel Xeon).", "The learned potential PET-OMat, screening and relaxations of candidate slabs, 5 runs (at most 128 atoms): from 51 s (1 face) to 14 min (13 faces) on 16 vCPUs, summing to 22 min.", "r²SCAN single point, 16 runs: from 18 s (40 atoms, 12 k-points, cell with vacuum) to 12 min (160 atoms, 30 k-points, cell with vacuum) on 16 vCPUs (AMD EPYC), summing to 33 min.", "r²SCAN single point, 9 runs: from 10 s (10 atoms, 108 k-points) to 37 s (30 atoms, 16 k-points, cell with vacuum) on 4 vCPUs (AMD EPYC), summing to 2.9 min.", "r²SCAN relaxation in a fixed cell, 4 runs (cell with vacuum): from 20 s (30 atoms, 9 k-points, 8 steps) to 63 s (60 atoms, 6 k-points, 12 steps) on 16 vCPUs (AMD EPYC), summing to 2.3 min.", "r²SCAN single point with band energies, 2 runs (cell with vacuum): 43 s (50 atoms, 16 k-points, bands at 24 k-points) and 58 s (60 atoms, 12 k-points, bands at 22 k-points) on 16 vCPUs (AMD EPYC).", "r²SCAN single point with band energies (10 atoms, 75 k-points, bands at 1 k-point): 6 s on 4 vCPUs (AMD EPYC).", "HSE06 single point with band energies (10 atoms, 75 k-points, bands at 4 k-points): 24 s on 16 vCPUs (AMD EPYC).", "HSE06 single point, 2 runs (cell with vacuum): 3.6 min (30 atoms, 9 k-points) and 11 min (40 atoms, 6 k-points) on 16 vCPUs (AMD EPYC).", "Together these used 20 vCPU-hours.", "These runs were for 6 cuts of its faces together."]}}